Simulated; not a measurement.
{"formula": "Ti4Nb3Bi", "space_group": "P4/mmm", "property": "electric field gradients and quadrupole couplings", "method": {"name": "r²SCAN", "program": "dft", "known_error": "In our tests on 74 crystals, none a known magnet or with a U, 83 quadrupole couplings lay typically 10% from the measured ones, but small ones can be far off, and in four salts with nearly degenerate d orbitals Fe's Mössbauer splittings were mostly 1.6 to 3 times too large."}, "notes": ["The gradients are for atoms at rest. Vzz is the tensor's principal value of largest size. A coupling is the size of eQVzz/h, for the isotope's tabulated quadrupole moment Q (Stone, IAEA, INDC(NDS)-0833, 2021, and for Bi arXiv:2503.19488). A site's number counts its element's sites in the structure's order. The gradients are calculated with harder PAW data than usual, which can change the gradients at elements other than Bi by about a tenth.", "Spin–orbit coupling is left out, which can move the gradients at and beside Bi. In our tests it moved some heavy elements' by next to nothing, and Bi's in Bi₂Se₃ by over half.", "The gradients are those of the magnetic state, whose order, uneven filling of the orbitals or slight distortion can give a site a gradient or an asymmetry that the structure's symmetry forbids. Where it makes a site's atoms differ, the largest is given. An NQR line leaves out the hyperfine field of that order, which would split it.", "The remaining notes are on the crystal's structure and ground state.", "r²SCAN can give a metal moments that are too large, or that the real one lacks, and can choose the wrong order."], "structure": {"cell": {"a": 4.731, "c": 6.556}, "sites": [["Ti", "4i", 0, 0.5, 0.2349], ["Nb", "1a", 0, 0, 0], ["Nb", "1b", 0, 0, 0.5], ["Nb", "1c", 0.5, 0.5, 0], ["Bi", "1d", 0.5, 0.5, 0.5]], "relaxed_in": "r²SCAN", "starting_structure": "a calculated one from the Alexandria database"}, "values": {"sites": {"Ti": {"Vzz_1e21_V_per_m2": -2.16, "asymmetry": 0.78, "isotope": "49Ti", "quadrupole_coupling_size_MHz": 12.9, "highest_NQR_line_MHz": 2.59}, "Nb1": {"Vzz_1e21_V_per_m2": 4.14, "asymmetry": 0.0, "isotope": "93Nb", "quadrupole_coupling_size_MHz": 32.0, "highest_NQR_line_MHz": 5.34}, "Nb2": {"Vzz_1e21_V_per_m2": -13.7, "asymmetry": 0.0, "isotope": "93Nb", "quadrupole_coupling_size_MHz": 106, "highest_NQR_line_MHz": 17.7}, "Nb3": {"Vzz_1e21_V_per_m2": 16.3, "asymmetry": 0.0, "isotope": "93Nb", "quadrupole_coupling_size_MHz": 126, "highest_NQR_line_MHz": 21.0}, "Bi": {"Vzz_1e21_V_per_m2": -0.35, "asymmetry": 0.0, "Vzz_axis": "along c (towards a neighbouring Nb)", "isotope": "209Bi", "quadrupole_coupling_size_MHz": 3.61, "highest_NQR_line_MHz": 0.601}}}, "ground_state": {"method": "r²SCAN", "program": "dft", "energy_above_hull_meV_per_atom": 55, "magnetic_order": "antiferromagnetic"}, "notes_on_the_results": {"notes": ["By Löwdin's projections, Bi's p orbital along the axis of Vzz holds 1.21 electrons, and the two across it 1.25 each on average. These counts move charge from anions to cations, so they compare only between sites with like neighbours, and to about 0.03 electron. In our tests an imbalance of under 0.2 electron followed the gradient poorly.", "At Ti, Nb1, Nb2 and Nb3, a coarser mesh of k-points may change the gradient by up to a quarter, or by 0.04 × 10²¹ V/m² where it is small."]}, "run_times": {"this_property": ["r²SCAN single point with electric field gradients, 2 runs (8 atoms, spin-polarised, 800 eV cutoff): 96 s (1,280 k-points) and 2.9 min (2,592 k-points) on 16 vCPUs (AMD EPYC).", "r²SCAN single point (8 atoms, 640 k-points, spin-polarised): 2.2 min on 4 vCPUs (AMD EPYC).", "Together these used 81 vCPU-minutes."]}}